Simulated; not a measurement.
{"formula": "SnSbSe", "space_group": "R-3m", "property": "Bader charges", "method": {"name": "r²SCAN+rVV10, with Bader's analysis of the density", "program": "our DFT code", "known_error": "In our tests on over 100 crystals, our DFT code's and VASP's mean charges of an element differed by 0.01 e in the median, and by about 0.3 e at most, in perchlorates, where our DFT code's match a calculation with all the electrons."}, "notes": ["A Bader charge is not an oxidation state: in a salt it's usually smaller, and in an alloy it also counts how the atoms share the space.", "Our own script averages the atoms' charges, and gives any maximum of the density on a bond between two like atoms of a non-metal or metalloid to those atoms.", "The values leave out spin–orbit coupling.", "The remaining notes are on the crystal's structure and ground state.", "The ground state's two gaps alone don't show whether spin–orbit coupling has inverted the bands."], "caution": "The crystal's structure or ground state is in some doubt; see the notes after the results.", "values": {"mean_charges_e": {"Sn": 0.78, "Sb": -0.05, "Se": -0.73}, "mean_basin_volumes_Å3": {"Sn": 24.2, "Sb": 29.8, "Se": 35.3}}, "structure": {"cell": {"a": 4.16, "c": 35.794}, "sites": [["Sn", "6c", 0, 0, 0.0863], ["Sb", "6c", 0, 0, 0.3555], ["Se", "6c", 0, 0, 0.2092]], "relaxed_in": "r²SCAN+rVV10", "starting_structure": "a calculated one from the Alexandria database"}, "ground_state": {"method": "r²SCAN+rVV10", "program": "our DFT code", "energy_above_hull_meV_per_atom": 57, "magnetic_order": "none"}, "notes_on_the_results": {"notes": ["The remaining notes are on the crystal's structure and ground state.", "In r²SCAN+rVV10, a gap as narrow as this crystal's is often half the real one, or less."]}, "run_times": {"this_property": ["Our DFT code, r²SCAN+rVV10 single point with Bader charges (6 atoms, 338 k-points): 21 s on 4 vCPUs (AMD EPYC)."]}}